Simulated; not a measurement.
{"reaction": "Hf(NH2)4 → Hf(NH2)3 + NH2", "what": "Loss of NH2 from tetraamidohafnium as a radical, in the gas", "ligands": {"NH2": "amido"}, "about": "Each species is calculated as one uncharged molecule in vacuum, in its lowest form found, whatever its form in a real solid, liquid or vapour. Molecules are chosen to fill series, and some have never been made.", "series": ["Loss of NH2 from M(NH2)4 as a radical, in the gas", "Loss of X from Hf(NH2)3X as a radical, in the gas", "Loss of X from HfX4 as a radical, in the gas", "Loss of NH2 from Hf(NH2)3Z as a radical, in the gas", "Loss of NH2 from Hf(NH2)Z3 as a radical, in the gas", "Loss of NH2 from Hf(NH2)ₙ(NMe2)₄₋ₙ as a radical, in the gas", "Loss of NH2 from Hf(NH2)ₙCl₄₋ₙ as a radical, in the gas", "Loss of NH2 from Hf(NH2)ₙCp₄₋ₙ as a radical, in the gas"], "method": {"program": "The DFT code, in Gaussian basis sets, with all electrons and scalar relativity (X2C).", "structures": "Shapes, conformers and spins were searched with the learned potential OrbMol-v2. The lowest few of each spin were then relaxed in PBE0-D3(BJ), which also gave the harmonic vibrations. That used x2c-TZVPPall on C and H, and the energies' basis on other atoms.", "energies": "Single points on those structures, each with a search for lower electronic states, in x2c-TZVPPall (quadruple zeta from K on) with added diffuse functions, and with no counterpoise correction. Open shells are unrestricted, and so is a singlet where that lowers it. Each species has the spin that is lowest in ωB97M-V, which is the main method. ωB97M(2) is a double hybrid. Its second-order term can fail badly for a partly filled d shell, above all in the first row.", "CCSD(T)": "On restricted Hartree–Fock orbitals, in x2c-TZVPPall, plus MP2's change on going to x2c-QZVPPall with added diffuse functions. Hf to Hg instead have cc-pwCVTZ-PP and cc-pwCVQZ-PP, with core potentials. The valence is correlated, with any shells just under it, and the rest is frozen. It isn't extrapolated to a complete basis.", "thermal_terms": "An ideal gas at 1 bar, of rigid rotors with PBE0-D3(BJ)'s unscaled harmonic vibrations. The entropy of modes under about 100 cm⁻¹ is damped by Grimme's formula. Only one conformer counts, so entropies and free energies of floppy molecules are rough. All the methods share these terms, and the spin–orbit shift.", "charges_and_bond_orders": "Intrinsic charges and spin populations come from the DFT code's own form of intrinsic atomic orbitals, and bond orders are Wiberg–Mayer indices in similar orbitals.", "spin_orbit_coupling": "Its shift is that of self-consistent two-component PBE0, in a triple-zeta basis with spin–orbit core potentials on heavy atoms. A light degenerate radical has its first-order lowering instead, and a free F, Cl or Br atom has its hydride's shift plus that lowering (an atom's from the DFT code's built-in PBE atom)."}, "check_against_measurements": "This reaction counts as unchecked, as the check had too few cases like it. On 30 measured transition metals' bond enthalpies (nearly all to F, Cl or methyl, and none of them to Zr or Hf), ωB97M-V is off by a mean of 18 kJ/mol (4.8%), and passes the marks that were set beforehand.", "check_of_the_search": "Of 139 random reactions that were searched again, with 2.5 times the effort and other random starts, 0 of 263 species and 2 of 32 saddles came out over 4 kJ/mol lower. The largest fall in a barrier was 41 kJ/mol (13%). The reaction enthalpies moved by a mean of 0.1 kJ/mol (0.04%). That leaves out 1 whose repeat hadn't ended.", "products_less_reactants": {"enthalpy_at_298_K_kJ_per_mol": {"ωB97M-V": 444.5, "PBE0-D3(BJ)": 424.6, "r²SCAN-D4": 418.1, "ωB97M(2)": 443.8, "CCSD(T)": 439.9}, "agreement": "The 5 values agree on its sign. They span 26 kJ/mol, or 6% of ωB97M-V's.", "its_parts_kJ_per_mol": {"ωB97M-V electronic energy": 456.5, "spin–orbit shift": 0.1, "PBE0-D3(BJ) zero-point energy": -16.5, "heating to 298 K": 4.4}, "PBE0-D3(BJ)_entropy_at_298_K_J_per_mol_K": 155, "ωB97M-V_Gibbs_energy_at_1_bar_kJ_per_mol": {"298 K": 398, "500 K": 367, "700 K": 338}, "D3(BJ)_dispersion's_part_of_PBE0's_value_kJ_per_mol": 6.3}, "the_broken_bond_in_PBE0-D3(BJ)": {"ligand": "NH2", "distances_Å": {"Hf–N": 2.033}, "bond_order": 1.03, "relaxed_force_constant_N_per_m": 305, "ligand's_intrinsic_charge_e": -0.37, "ligand's_Bader_charge_e": -0.63, "electronic_energy_to_part_the_unrelaxed_fragments_kJ_per_mol": 462, "their_relaxation_afterwards_kJ_per_mol": {"the rest": -24, "the ligand": -2}}, "ceilings_on_the_rate": {"method": "A rough ceiling, as no path was searched: the equilibrium constant, times the rate at which the two products would rejoin if every collision of hard spheres 5 Å across did so, and at most kT/h. A barrier to rejoining, a change of spin or the need to line up makes the real rate lower, perhaps by powers of ten. It's the forward rate alone, in the high-pressure limit, so a small molecule at a reactor's pressure can be far slower, and a surface far faster. The rates aren't checked against measurements, and an error of 10 kJ/mol changes one 8-fold at 300 °C. The methods share their entropies, whose error can be tenfold too, and isn't in the spread.", "200 °C": {"log10_of_the_rate_per_s": {"ωB97M-V": -31.0, "PBE0-D3(BJ)": -28.8, "r²SCAN-D4": -28.1, "ωB97M(2)": -30.9, "CCSD(T)": -30.5}, "spread_across_methods_in_powers_of_ten": 2.9, "in_ωB97M-V": {"set_by": "the products' parting", "ΔH_kJ_per_mol": 443, "log10_of_the_prefactor_of_exp(−ΔH/RT)_per_s": 17.9}}, "300 °C": {"log10_of_the_rate_per_s": {"ωB97M-V": -22.5, "PBE0-D3(BJ)": -20.7, "r²SCAN-D4": -20.1, "ωB97M(2)": -22.5, "CCSD(T)": -22.1}, "spread_across_methods_in_powers_of_ten": 2.4, "in_ωB97M-V": {"set_by": "the products' parting", "ΔH_kJ_per_mol": 442, "log10_of_the_prefactor_of_exp(−ΔH/RT)_per_s": 17.8}}, "400 °C": {"log10_of_the_rate_per_s": {"ωB97M-V": -16.6, "PBE0-D3(BJ)": -15.0, "r²SCAN-D4": -14.5, "ωB97M(2)": -16.5, "CCSD(T)": -16.2}, "spread_across_methods_in_powers_of_ten": 2.0, "in_ωB97M-V": {"set_by": "the products' parting", "ΔH_kJ_per_mol": 441, "log10_of_the_prefactor_of_exp(−ΔH/RT)_per_s": 17.6}}}, "species": [{"species": "Hf(NH2)4", "name": "tetraamidohafnium", "formula": "H8HfN4", "spin": "singlet", "starts_relaxed": {"by the learned potential": 32, "by DFT, until clearly higher": 2}, "in_PBE0-D3(BJ)": {"bonds_to_the_centre": [{"ligand": "NH2", "count": 4, "distances_Å": {"Hf–N": 2.033}, "bond_order": 1.03, "relaxed_force_constant_N_per_m": 305, "ligand's_intrinsic_charge_e": -0.37}], "angles_degrees": {"N–Hf–N": [108, 109, 110]}, "centre's_charge_e": {"intrinsic": 1.49, "Bader": 2.53}, "dipole_moment_D": 0.01, "highest_filled_level_eV": -6.82, "orbital_gap_eV": 6.36, "zero_point_energy_kJ_per_mol": 256.9, "entropy_at_298_K_J_per_mol_K": 409, "strongest_harmonic_infrared_bands_[cm⁻¹,km/mol]": [[435, 346], [449, 139], [614, 524], [1542, 185], [3572, 104]], "atoms_Å": "Hf 0.000 0.000 0.000; N 1.074 0.993 -1.412; H 1.352 0.603 -2.301; H 1.470 1.918 -1.334; N 0.676 -1.914 0.099; H 1.650 -2.177 0.053; H 0.122 -2.757 0.139; N 0.216 0.908 1.805; H -0.286 1.738 2.089; H 0.769 0.590 2.587; N -1.971 0.016 -0.492; H -2.725 -0.158 0.158; H -2.373 0.256 -1.387"}}, {"species": "Hf(NH2)3", "name": "triamidohafnium", "formula": "H6HfN3", "spin": "doublet", "⟨S²⟩_in_ωB97M-V": 0.752, "starts_relaxed": {"by the learned potential": 32, "by DFT, until clearly higher": 1}, "in_PBE0-D3(BJ)": {"bonds_to_the_centre": [{"ligand": "NH2", "count": 3, "distances_Å": {"Hf–N": 2.018}, "bond_order": 1.1, "relaxed_force_constant_N_per_m": 322, "ligand's_intrinsic_charge_e": -0.36}], "angles_degrees": {"N–Hf–N": [120]}, "centre's_charge_e": {"intrinsic": 1.08, "Bader": 1.94}, "centre's_intrinsic_spin_population": 1.04, "dipole_moment_D": 0.0, "highest_filled_level_eV": -4.08, "orbital_gap_eV": 2.98, "zero_point_energy_kJ_per_mol": 189.9, "entropy_at_298_K_J_per_mol_K": 369, "strongest_harmonic_infrared_bands_[cm⁻¹,km/mol]": [[444, 263], [627, 288], [1546, 144], [3559, 82], [3647, 62]], "atoms_Å": "Hf 0.000 0.000 0.000; N -0.732 -1.171 1.472; H -0.444 -2.117 1.682; H -1.452 -0.916 2.134; N 1.453 -0.697 -1.216; H 1.886 -1.609 -1.165; H 1.884 -0.196 -1.980; N -0.722 1.868 -0.256; H -0.422 2.531 -0.958; H -1.451 2.308 0.290"}}, {"species": "NH2", "name": "aminyl radical", "formula": "H2N", "smiles": "[NH2]", "spin": "doublet", "⟨S²⟩_in_ωB97M-V": 0.753}], "run_times": ["search over shapes, conformers and spins, with the learned potential OrbMol-v2, 3 runs (3 to 13 atoms): 13 to 74 s each on 4 vCPUs (AMD EPYC).", "PBE0-D3(BJ) relaxations and vibrations, in the DFT code (13 atoms): 282 s on 8 vCPUs (AMD EPYC).", "single points in four functionals, with PBE0's charges and bond orders, in the DFT code (13 atoms): 76 s on 8 vCPUs (AMD EPYC).", "PBE0-D3(BJ) relaxations and vibrations, in the DFT code, 2 runs (3 to 10 atoms): 11 to 465 s each on 4 vCPUs (AMD EPYC).", "single points in four functionals, with PBE0's charges and bond orders, in the DFT code, 2 runs (3 to 10 atoms): 13 to 149 s each on 4 vCPUs (AMD EPYC).", "PBE0 single points without and with spin–orbit coupling, in the DFT code, 3 runs (3 to 13 atoms): 6 to 65 s each on 4 vCPUs (AMD EPYC).", "CCSD(T) in a triple-zeta basis, and MP2 in a quadruple-zeta one, in the DFT code, 2 runs (10 to 13 atoms): 92 to 246 s each on 16 vCPUs (AMD EPYC).", "CCSD(T) in a triple-zeta basis, and MP2 in a quadruple-zeta one, in the DFT code (3 atoms): 6 s on 4 vCPUs (AMD EPYC).", "PBE0-D3(BJ) single points of the two unrelaxed fragments, in the DFT code (10 atoms): 19 s on 4 vCPUs (AMD EPYC)."]}